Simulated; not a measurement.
{"formula": "AgAuH2F8", "space_group": "C2/m", "property": "Mössbauer parameters", "of": {"nucleus": "197Au"}, "method": {"name": "r²SCAN+rVV10", "program": "dft", "known_error": "Those of linear gold(I) were 11 to 38% too small, and those of square-planar gold(III) up to 1.9 mm/s off, most of all where the measured one is near zero."}, "notes": ["Spin–orbit coupling is left out, which can move the gradients at and beside Au. In our tests it moved some heavy elements' by next to nothing, and Bi's in Bi₂Se₃ by over half.", "The remaining notes are on the crystal's structure and ground state.", "r²SCAN+rVV10 puts Cu's and Ag's filled d levels too high, so such a compound's gap is typically 1 to 2 eV too narrow, and can close."], "values": {"sites": {"Au": {"isomer_shift_mm_per_s": null, "quadrupole_splitting_mm_per_s": 0.23, "Vzz_1e21_V_per_m2": 2.13, "asymmetry": 0.44, "Vzz_axis": "along c"}}}, "structure": {"cell": {"a": 7.904, "b": 5.395, "c": 6.971, "beta": 97.18}, "sites": [["Ag", "2a", 0, 0, 0], ["Au", "2c", 0, 0, 0.5], ["H", "4i", 0.3142, 0, 0.7937], ["F", "4i", 0.2437, 0, 0.5417], ["F", "4i", 0.3107, 0, 0.9289], ["F", "8j", -0.0054, 0.2328, 0.2891]], "relaxed_in": "r²SCAN+rVV10", "starting_structure": "a calculated one from the Alexandria database"}, "ground_state": {"method": "r²SCAN+rVV10", "program": "dft", "energy_above_hull_meV_per_atom": 53, "magnetic_order": "none"}, "notes_on_the_results": {"notes": ["The parameters are for atoms at rest. Velocities are for the γ ray of 77.3 keV. The splitting has the sign of eQVzz, for the ground level's tabulated quadrupole moment Q of +547 mb (Stone, IAEA, INDC(NDS)-0833, 2021).", "At Au the isomer shift comes out as +0.25 mm/s.", "By Löwdin's projections in the DFT code, Au's d orbitals hold 8.29 electrons, and dxy + dx²−y² − (dxz + dyz)/2 − dz² is +0.10, with z along the axis of Vzz. These counts move charge from anions to cations, so they compare only between sites with like neighbours, and to about 0.03 electron. A positive imbalance makes Vzz more positive, but uneven p orbitals, which aren't counted, often outweigh it.", "The isomer shift is against a source in Pt, from the density at the nucleus by a straight line that is fitted to the measured shifts of 12 sites. It misses those by nearly a fifth of their range, so the shift isn't given as a value."]}, "run_times": {"this_property": ["r²SCAN+rVV10 single point with electric field gradients (12 atoms, 288 k-points): 37 s on 4 vCPUs (Intel Xeon).", "r²SCAN+rVV10 single point (12 atoms, 288 k-points): 14 s on 16 vCPUs (Intel Xeon).", "Together these used 6.2 vCPU-minutes."]}}